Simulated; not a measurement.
{"formula": "ErMoO4Cl", "space_group": "C2/m", "property": "point defect", "of": {"defect": "N on O's site", "site": ["O", "8j", 0.2006, 0.309, 0.1534]}, "method": {"name": "r²SCAN supercell at one k-point, searched from several starting structures in PBEsol, corrected for its size, and set against HSE06's band edges", "program": "VASP 6.6.1, with our DFT code for the band edges and the permittivity, and pydefect 0.10.1 for the correction", "known_error": "Twenty-four acceptors' levels were 0.26 eV from measured ones on average, and mostly too deep; formation energies were 0.5 eV off for Schottky and Frenkel pairs, nearly all in halides, and a like calculation of neutral oxygen vacancies was 0.8 eV off."}, "notes": ["Charges from +1 to −1 were calculated, in a supercell of 56 atoms whose images lie 9.9 Å apart. There, at one mean-value k-point, away from Γ, VASP relaxed twelve defect structures with PBEsol, and then, with r²SCAN, the best at each charge that the defect held. A relaxation stops, often at its first step in the second functional, once it is predicted to gain under 4 meV more in the first or 8 meV in the second, and that gain is counted. One that runs out of steps may have up to 50 meV left. The size correction (after Kumagai and Oba) uses a static permittivity of 8.2 to 10.2 by axis. Of three sites it is on the one that is lowest at a charge of −1, by 0.21 and 0.23 eV in PBEsol. Its other charges were started only there, and on another site its levels may differ.", "Only the nearest neighbours are listed, so longer bonds may be left out.", "The remaining notes are on the crystal's structure and ground state.", "Er is calculated as trivalent, with its 4f electrons held in the core, so their moment and levels are left out. Its PAW file is pslibrary's, regenerated with an added f projector that was set by agreement with VASP.", "The gap in r²SCAN is usually too narrow, but the 4f levels that are left out, above all Pr's and Tb's, can really lie inside a wide gap, and make the real one narrower still."], "caution": "Some of these results are doubtful; see the notes after them.", "structure": {"cell": {"a": 10.157, "b": 7.162, "c": 6.785, "beta": 107.41}, "sites": [["Er", "4i", 0.2229, 0, 0.1105], ["Mo", "4i", 0.3626, 0, 0.7314], ["O", "4i", 0.2954, 0, 0.4636], ["O", "4i", 0.4569, 0, 0.1989], ["O", "8j", 0.2006, 0.309, 0.1534], ["Cl", "4i", 0.0093, 0, 0.7645]], "relaxed_in": "r²SCAN", "starting_structure": "a calculated one from the Materials Project"}, "values": {"stable_charges": null, "transition_levels": null, "formation_energy_with_fermi_level_at_valence_band_top_eV": null, "formation_energy_with_fermi_level_in_mid_gap_eV": null}, "ground_state": {"method": "r²SCAN", "program": "our DFT code", "energy_above_hull_meV_per_atom": 0, "magnetic_order_without_4f_moments": "none"}, "notes_on_the_results": {"notes": ["The band edges are HSE06's, by our DFT code, 3.8 eV apart. Aligned by the mean electrostatic potential, HSE06's valence-band top lies 0.51 eV below r²SCAN's, and its conduction-band bottom 0.34 eV above r²SCAN's, whose gap is 2.91 eV with the supercell's settings. The 4f electrons of Er are held in the core, so any band edge, level or trapping that they would bring is left out. Unless it is said below, a deep level stays put while those edges move, so its depth changes by that edge's shift.", "The defect's levels aren't settled, since at a charge of +1 a run didn't finish or didn't settle.", "The study goes on without counting those runs of the defect, so none of the numbers below is settled. As the Fermi level rises through the gap, the defect's charge goes from +1 to 0, then −1. (+1/0) isn't settled: it comes out 1.29 eV above the valence-band top and 2.47 eV below the conduction-band bottom, but would move towards the trapped hole's level by as much as that one is too deep. The crossing (+1/−1) doesn't depend on that, and lies 1.40 eV above the valence-band top. (0/−1) lies 1.51 eV above the valence-band top and 2.25 eV below the conduction-band bottom: its hole traps itself on a single N (one with 2 Er and 1 Mo neighbours). That comes from the closed shell's own orbital, counted from the band edge, which avoids the self-interaction that spreads such a carrier. This level moves with that edge, so HSE06's shift is no part of its depth. A missing state could only deepen the acceptor level.", "At a charge of −1, it has 1 Mo at 1.74 Å and 1 Er at 2.26 Å, where O had 1 Mo at 1.79 Å and 1 Er at 2.25 Å. At a charge of +1, it has 1 Cl at 1.75 Å, 1 Mo at 1.91 Å and 1 Er at 2.40 Å, where O had 1 Mo at 1.79 Å and 1 Er at 2.25 Å, and lies 0.4 Å off the site, and one Cl atom has moved 1.3 Å towards the defect's site. At a charge of 0 the defect has the trapped hole. 49% of its orbital is on one N, with 12% on one Mo and 21% in all on two O nearby. The N's bond to Mo, of 1.74 Å, lengthens by 0.06 Å, and its 2 bonds to Er, of 2.26 to 2.48 Å, lengthen by 0.10 Å. Farther out, one Cl at 3.23 Å moves most, by 0.18 Å inwards.", "Formation energy, not settled: 2.80 eV with the Fermi level in mid-gap (1.88 eV at the valence-band top and 0.92 eV at the conduction-band bottom), under the conditions of growth that favour the defect most, with chemical potentials, counted from the elements at 0 K, of −1.03 eV for N and −2.44 eV for O, in equilibrium with N₂ gas at 1000 K and 1 bar, solid MoO₂ from the Materials Project and solid ErOCl (structure by analogy).", "At a charge of 0 the defect can capture an electron from the conduction-band bottom, which frees 2.25 eV. Its luminescence isn't settled, since its levels aren't, so these numbers are only for information. The atoms then move, by 3.0 amu^½ Å in mass-weighted distance, and give 0.80 eV to phonons, so the emission peaks at 1.45 eV. Of that relaxation, 0.32 eV is the correction for the cell's size, mostly for the ions' polarisation beyond it. The motion and its forces are only those within the cell. By the forces that set off that motion, the phonons' mean energy is 70 meV, and so the Huang–Rhys factor is 11. That makes the band 0.55 eV wide at half its height in the cold, and 0.59 eV at 300 K. The two states' parabolas cross 0.66 eV up, which is the classical barrier to capture without light. Any error in HSE06's gap passes into these energies.", "At a charge of +1 at least one starting structure didn't settle, or rearranged the whole cell, and is left out."]}, "run_times": {"this_property": ["Our DFT code, r²SCAN single point (14 atoms, 48 k-points): 9 s on 4 vCPUs (AMD EPYC).", "Our DFT code, HSE06 single point with band energies (14 atoms, 48 k-points, bands at 5 k-points): 2.3 min on 16 vCPUs (AMD EPYC).", "Our DFT code, r²SCAN single point with band energies (14 atoms, 84 k-points, bands at 4 k-points): 12 s on 4 vCPUs (AMD EPYC).", "Our DFT code, r²SCAN DFPT Γ-point phonons, permittivity and Born charges with their ground state (14 atoms, 48 k-points): 4.8 min on 16 vCPUs (AMD EPYC).", "pydefect, finite-size charge corrections, 17 runs: 2 to 4 s each on 4 vCPUs, summing to 51 s.", "Its runs, timed or not, include those on the perfect crystal, and any on an element, but not those behind its hull of competing phases."]}}